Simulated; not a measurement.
{"formula": "AgMnP2S6", "space_group": "C2", "property": "electric field gradients and quadrupole couplings", "method": {"name": "r²SCAN+rVV10", "program": "dft", "known_error": "In our tests on 74 crystals, none a known magnet or with a U, 83 quadrupole couplings lay typically 10% from the measured ones, but small ones can be far off, and in four salts with nearly degenerate d orbitals Fe's Mössbauer splittings were mostly 1.6 to 3 times too large."}, "notes": ["The gradients are for atoms at rest. Vzz is the tensor's principal value of largest size. A coupling is the size of eQVzz/h, for the isotope's tabulated quadrupole moment Q (Stone, IAEA, INDC(NDS)-0833, 2021). A site's number counts its element's sites in the structure's order.", "The gradients are those of the magnetic state, whose order, uneven filling of the orbitals or slight distortion can give a site a gradient or an asymmetry that the structure's symmetry forbids. Where it makes a site's atoms differ, the largest is given. An NQR line leaves out the hyperfine field of that order, which would split it.", "The remaining notes are on the crystal's structure and ground state.", "r²SCAN+rVV10 can choose the wrong magnetic order, or give one to a crystal that really has none."], "caution": "Some of these results are doubtful; see the notes after them.", "structure": {"cell": {"a": 5.968, "b": 10.615, "c": 6.728, "beta": 104.98}, "sites": [["Ag", "2a", 0, 0, 0], ["Mn", "2a", 0, 0.6768, 0], ["P", "4c", 0.0562, 0.3384, 0.1695], ["S", "4c", 0.2208, 0.5032, 0.2541], ["S", "4c", 0.2351, 0.6829, 0.7574], ["S", "4c", 0.2421, 0.3199, 0.7429]], "relaxed_in": "r²SCAN+rVV10", "starting_structure": "a calculated one, made by putting other elements into a structure from the Materials Project or the Crystallography Open Database and relaxing it with the learned potential PET-OMat"}, "values": {"sites": {"Ag": {"Vzz_1e21_V_per_m2": -1.82, "asymmetry": 0.29}, "Mn": {"Vzz_1e21_V_per_m2": 1.88, "asymmetry": 0.55, "Vzz_axis": "at 21° to its shortest bond (to S)", "isotope": "55Mn", "quadrupole_coupling_size_MHz": 15.0, "highest_NQR_line_MHz": 4.29}, "P": {"Vzz_1e21_V_per_m2": 1.09, "asymmetry": 0.95}, "S1": {"Vzz_1e21_V_per_m2": 16.5, "asymmetry": 0.13, "isotope": "33S", "quadrupole_coupling_size_MHz": 27.8, "highest_NQR_line_MHz": 13.9}, "S2": {"Vzz_1e21_V_per_m2": 16.2, "asymmetry": 0.49, "isotope": "33S", "quadrupole_coupling_size_MHz": 27.2, "highest_NQR_line_MHz": 14.1}, "S3": {"Vzz_1e21_V_per_m2": 16.3, "asymmetry": 0.14, "isotope": "33S", "quadrupole_coupling_size_MHz": 27.4, "highest_NQR_line_MHz": 13.8}}}, "ground_state": {"method": "r²SCAN+rVV10", "program": "dft", "energy_above_hull_meV_per_atom": 9, "magnetic_order": "antiferromagnetic"}, "notes_on_the_results": {"notes": ["By Löwdin's projections, Mn's d orbitals hold 5.33 electrons, and dxy + dx²−y² − (dxz + dyz)/2 − dz² is +0.14, with z along the axis of Vzz. These counts move charge from anions to cations, so they compare only between sites with like neighbours, and to about 0.03 electron. A positive imbalance makes Vzz more positive, but uneven p orbitals, which aren't counted, often outweigh it.", "Where the asymmetry is near 1, Vzz's sign and axis say little.", "The remaining notes are on the crystal's structure and ground state.", "Calculated moments can open a gap as narrow as this crystal's in one that is really a metal, as r²SCAN's do in TaSe₂, though a real gap may also be wider."]}, "run_times": {"this_property": ["r²SCAN+rVV10 single point with electric field gradients (20 atoms, 240 k-points, spin-polarised): 80 s on 16 vCPUs (AMD EPYC).", "r²SCAN+rVV10 single point (20 atoms, 240 k-points, spin-polarised): 2.2 min on 16 vCPUs (AMD EPYC).", "Together these used 57 vCPU-minutes."]}}